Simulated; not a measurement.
{"formula": "CsNa2Cl3·2H2O", "space_group": "C2/c", "property": "Seebeck coefficient against doping and temperature", "of": {"carriers": "electrons"}, "method": {"name": "Boltzmann equation at a constant relaxation time, on HSE06's bands with spin–orbit coupling, as our own script fitted them to its levels and r²SCAN's", "program": "The DFT code and BoltzTraP2 26.3.1", "known_error": "In our only tests with gaps over 1 eV in r²SCAN, on three oxides and TiCoSb, whose gaps reach 2.2 eV, it fell short of all 14 measured coefficients, typically by a third. Our checks add no k-points between the lines that a note describes, so a value can occasionally be off by several times what they show, above all where many bands cross near an edge, as in a supercell."}, "notes": ["Each mass is that of one parabolic band with as many electrons and the same conductivity or Seebeck coefficient.", "The values without an axis are for grains of all orientations side by side. In so low a symmetry the axes are the conductivity's principal ones, which are found anew at each doping and temperature.", "While one sign of carrier conducts, the coefficient depends on how the relaxation time changes with energy, and not on its length. The second set of values has scattering in proportion to the density of states, which in doped crystals missed measurements by more, nearly always falling short, and sometimes had the wrong sign.", "The highest power factor is sought among the dopings of 10¹⁷ to 10²¹ per cm³ that give the coefficient the carriers' own sign, and leave the Fermi level within 0.5 eV of the gap.", "Doping only moves the Fermi level in the static crystal's bands, which is crude at 10²¹ per cm³. Phonon drag and polarons are left out, and whether the crystal can be so doped or so heated isn't calculated.", "The remaining notes are on the crystal's structure and ground state.", "The gap in r²SCAN is typically 20 to 30% too narrow, by our tests."], "caution": "Some of these results are doubtful; see the notes after them.", "values": {"net_doping_per_cm3": [1e+18, 1e+19, 1e+20, 1e+21], "seebeck_coefficient_microvolt_per_K": {"300 K": [-381, -193, -59, null], "600 K": [-472, -277, -109, null], "900 K": [-525, -329, -148, null]}, "seebeck_coefficient_with_scattering_by_density_of_states_microvolt_per_K": {"300 K": [-336, -153, -37, null], "600 K": [-425, -232, -75, null], "900 K": [-476, -281, -107, null]}, "seebeck_coefficient_by_axis_microvolt_per_K": {"best conducting": {"300 K": [-381, -193, -59, null], "600 K": [-472, -277, -109, null], "900 K": [-525, -329, -148, null]}, "second": {"300 K": [-382, -193, -58, null], "600 K": [-472, -277, -109, null], "900 K": [-525, -329, -148, null]}, "third": {"300 K": [-381, -193, -59, null], "600 K": [-472, -277, -109, null], "900 K": [-526, -329, -149, null]}}, "conductivity_over_relaxation_time_1e18_per_ohm_m_s": {"300 K": [0.066, 0.66, 6.3, null], "600 K": [0.064, 0.64, 6.2, null], "900 K": [0.063, 0.63, 6.1, null]}, "conductivity_over_relaxation_time_by_axis_1e18_per_ohm_m_s": {"best conducting": {"300 K": [0.067, 0.67, 6.4, null], "600 K": [0.065, 0.65, 6.3, null], "900 K": [0.064, 0.63, 6.2, null]}, "second": {"300 K": [0.066, 0.66, 6.3, null], "600 K": [0.064, 0.64, 6.2, null], "900 K": [0.063, 0.63, 6.1, null]}, "third": {"300 K": [0.065, 0.65, 6.2, null], "600 K": [0.064, 0.63, 6.1, null], "900 K": [0.062, 0.62, 6.0, null]}}, "fermi_level_above_the_conduction_band_bottom_eV": {"300 K": [-0.05, 0.02, 0.18, null], "600 K": [-0.15, -0.03, 0.17, null], "900 K": [-0.28, -0.09, 0.14, null]}, "conductivity_mass_in_electron_masses": {"300 K": [0.43, 0.43, 0.45, null], "600 K": [0.44, 0.44, 0.45, null], "900 K": [0.45, 0.45, 0.46, null]}, "seebeck_mass_in_electron_masses": {"300 K": [0.42, 0.42, 0.43, null], "600 K": [0.42, 0.42, 0.43, null], "900 K": [0.43, 0.43, 0.43, null]}, "highest_power_factor_over_relaxation_time_1e10_W_per_m_K2_s": {"300 K": 2.7, "600 K": 7.5, "900 K": 13}, "doping_at_that_power_factor_per_cm3": {"300 K": 3e+19, "600 K": 7e+19, "900 K": 1e+20}, "seebeck_coefficient_at_that_power_factor_microvolt_per_K": {"300 K": -128, "600 K": -135, "900 K": -136}, "gap_of_these_bands_eV": 6.29}, "structure": {"cell": {"a": 17.054, "b": 5.806, "c": 10.627, "beta": 127.33}, "sites": [["Cs", "4c", 0.25, 0.25, 0], ["Na", "4a", 0, 0, 0], ["Na", "4e", 0, 0.335, 0.25], ["O", "8f", 0.1071, 0.2962, 0.1811], ["H", "8f", 0.1133, 0.4348, 0.1353], ["H", "8f", 0.1755, 0.251, 0.261], ["Cl", "4e", 0, 0.8199, 0.25], ["Cl", "8f", 0.1584, 0.2677, 0.5736]], "relaxed_in": "r²SCAN", "starting_structure": "a measured one from the Crystallography Open Database"}, "ground_state": {"method": "r²SCAN", "program": "dft", "energy_above_hull_meV_per_atom": 0, "magnetic_order": "none"}, "notes_on_the_results": {"notes": ["The bands are r²SCAN's, corrected by a fit to HSE06's own levels at 36 k-points. Near the edges the fit misses a point that is left out of it by about 1 meV, on average.", "The bands have a gap of 6.29 eV, against a gap of 5.58 eV in r²SCAN with spin–orbit coupling.", "Within 0.3 eV of their bottom, the conduction bands have minima at Γ (one valley).", "The sums count the calculated bands' states within 1.2 eV of the band edges, with BoltzTraP2's limit on the Fermi function's argument (fd._FD_XMAX) set to 60. For the second set, our script finds the mean squared velocity at each energy in bins of 0.005 meV, on up to eight randomly shifted k-meshes.", "BoltzTraP2 interpolated the bands from 588 k-points that symmetry leaves distinct, and misses further points near the edges by about 1 meV. The crystal's lattice planes lie up to 8.5 Å apart, so each k-point near a band edge was put on a line of 16 across the zone, at right angles to those planes. As a check, the sums were repeated with lines of half as many, and with a Fourier series that is smoother from one line to the next, each time with other random shifts. That changes the given tables of Seebeck coefficients and conductivities by 3% or less, with a coefficient's size taken as at least 86 μV/K and at most 500.", "A null Seebeck coefficient at one doping is where the Fermi level would lie over 0.5 eV beyond the gap, which wasn't calculated."]}, "run_times": {"this_property": ["r²SCAN+SOC single point with band energies, 5 runs (24 atoms, 24 k-points): from 11 s (bands at 6 k-points) to 60 s (bands at 106 k-points) on 16 vCPUs (AMD EPYC), summing to 3.1 min.", "Gaussian-process model of a hybrid's correction to the bands, 3 runs: 2 s each on 4 vCPUs (Intel Xeon), summing to 6 s.", "HSE06+SOC single point with band energies, 2 runs (24 atoms, 12 k-points, light settings): 92 s (bands at 12 k-points) and 98 s (bands at 18 k-points) on 32 vCPUs (AMD EPYC).", "r²SCAN+SOC single point with band energies, 3 runs (24 atoms, 24 k-points): from 2.1 min to 8.7 min (both of those: bands at 115 k-points) on 16 vCPUs (Intel Xeon), summing to 14 min.", "BoltzTraP2, band interpolation and Boltzmann transport, 3 runs (24 atoms, 20 bands): from 26 s (356 irreducible k-points) to 34 s (588 irreducible k-points) on 4 vCPUs (AMD EPYC), summing to 91 s.", "BoltzTraP2, band interpolation and search for valleys (24 atoms, 20 bands, 250 irreducible k-points): 4 s on 4 vCPUs (AMD EPYC).", "Together these used 6.4 vCPU-hours."]}}